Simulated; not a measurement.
{"formula": "IrPd5Al6", "space_group": "Immm", "property": "Mössbauer parameters", "of": {"nucleus": "193Ir"}, "method": {"name": "r²SCAN", "program": "dft", "known_error": "In our tests its isomer shifts missed 7 measured ones by 0.12 mm/s on average, of a range of 2.5, but none was in an alloy."}, "notes": ["The parameters are for atoms at rest. They are calculated with harder PAW data than usual. Velocities are for the γ ray of 73 keV.", "The isomer shift is against Ir metal, from the density at the nucleus by a straight line that is fitted to the measured shifts of 7 sites. So few sites make the known error itself unsure, and five of them are complex ions, which we calculated in salts of our own choice. We have compared this nucleus's splitting with measurement in only one oxide, where they agreed.", "Spin–orbit coupling is left out, which can move the gradients at and beside Ir. In our tests it moved some heavy elements' by next to nothing, and Bi's in Bi₂Se₃ by over half."], "caution": "Some of these results are doubtful; see the notes after them.", "structure": {"cell": {"a": 4.32, "b": 6.042, "c": 12.96}, "sites": [["Ir", "2a", 0, 0, 0], ["Pd", "2d", 0.5, 0, 0.5], ["Pd", "4i", 0, 0, 0.3326], ["Pd", "4j", 0.5, 0, 0.1681], ["Al", "4h", 0, 0.2547, 0.5], ["Al", "8l", 0, 0.2478, 0.1646]], "relaxed_in": "r²SCAN", "starting_structure": "a calculated one from the Alexandria database"}, "values": {"sites": {"Ir": {"isomer_shift_mm_per_s": -0.05, "quadrupole_splitting_mm_per_s": null}}}, "ground_state": {"method": "r²SCAN", "program": "dft", "energy_above_hull_meV_per_atom": 47, "magnetic_order": "none"}, "notes_on_the_results": {"notes": ["At Ir the quadrupole splitting comes out as 0.14 mm/s in size. That isn't given as a value, since a coarser mesh of k-points changes it by 0.11 mm/s.", "The remaining notes are on the crystal's structure and ground state.", "The crystal's relaxation began in space group C2/m with 12 atoms in the primitive cell, and ended within 0.03 Å of the higher symmetry of space group Immm."]}, "run_times": {"this_property": ["r²SCAN single point with electric field gradients, 2 runs (12 atoms, 800 eV cutoff): 31 s (512 k-points) and 54 s (1,125 k-points) on 16 vCPUs (AMD EPYC)."]}}